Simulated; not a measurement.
{"formula": "Ag2ZrTeO6", "space_group": "R-3", "property": "infrared spectrum", "method": {"name": "r²SCAN, from the harmonic vibrations at Γ and the Born charges", "program": "dft", "known_error": "In our tests of r²SCAN on 200 measured infrared and Raman lines of 41 crystals, half of the frequencies were within 1.6% and nine in ten within 7%, soft ones worst, but no intensity was compared with a measurement."}, "notes": ["By symmetry, the optical modes are 4Ag + 4Eg, seen in Raman spectra alone; and 5Au + 5Eu, seen in infrared spectra alone.", "Only a few kinds of bond are examined in naming a mode's motion, so it may also stretch others.", "The lines are at their harmonic, transverse frequencies. Stability away from Γ wasn't calculated. Intensities are areas, averaged over directions and for a mole of the formula as it's written. A relative one has the largest as 100, and is null where symmetry forbids the line. Brackets give the direction of the field that is absorbed. Only the main shares of the kinetic energy are given.", "The values leave out spin–orbit coupling.", "The remaining notes are on the crystal's structure and ground state.", "r²SCAN puts Cu's and Ag's filled d levels too high, so such a compound's gap is typically 0.8 to 1.5 eV too narrow, and can close."], "structure": {"cell": {"a": 5.553, "c": 13.817}, "sites": [["Ag", "6c", 0, 0, 0.2497], ["Zr", "3a", 0, 0, 0], ["Te", "3b", 0, 0, 0.5], ["O", "18f", 0.0159, 0.438, 0.2467]], "relaxed_in": "r²SCAN", "starting_structure": "a calculated one, made by putting other elements into a structure from the Materials Project or the Crystallography Open Database and relaxing it with the learned potential PET-OMat"}, "values": {"infrared_active_lines": 10, "strongest_line_cm-1": 643, "its_intensity_km_per_mol": 2858, "total_intensity_km_per_mol": 10729, "highest_polar_longitudinal_frequency_cm-1": 773, "lines": [{"frequency_cm-1": 74, "symmetry": "Ag", "relative_intensity": null, "raman_active": true, "kinetic_energy": "Ag 100%"}, {"frequency_cm-1": 81, "symmetry": "Eg", "relative_intensity": null, "raman_active": true, "kinetic_energy": "O 76%, Ag 24%"}, {"frequency_cm-1": 88, "symmetry": "Au (∥ c)", "relative_intensity": 2, "raman_active": false, "kinetic_energy": "Ag 59%, Te 16%"}, {"frequency_cm-1": 113, "symmetry": "Eg", "relative_intensity": null, "raman_active": true, "kinetic_energy": "Ag 75%, O 25%"}, {"frequency_cm-1": 122, "symmetry": "Eu (⊥ c)", "relative_intensity": 0, "raman_active": false, "kinetic_energy": "Ag 54%, Zr 24%, Te 16%"}, {"frequency_cm-1": 206, "symmetry": "Au (∥ c)", "relative_intensity": 54, "raman_active": false, "kinetic_energy": "Zr 51%, O 49%"}, {"frequency_cm-1": 215, "symmetry": "Eu (⊥ c)", "relative_intensity": 70, "raman_active": false, "kinetic_energy": "O 63%, Zr 32%"}, {"frequency_cm-1": 235, "symmetry": "Ag", "relative_intensity": null, "raman_active": true, "kinetic_energy": "O 100%"}, {"frequency_cm-1": 252, "symmetry": "Eu (⊥ c)", "relative_intensity": 22, "raman_active": false, "kinetic_energy": "O 75%"}, {"frequency_cm-1": 314, "symmetry": "Au (∥ c)", "relative_intensity": 8, "raman_active": false, "kinetic_energy": "O 81%, Te 15%"}, {"frequency_cm-1": 344, "symmetry": "Au (∥ c)", "relative_intensity": 5, "raman_active": false, "kinetic_energy": "O 46%, Te 39%"}, {"frequency_cm-1": 360, "symmetry": "Eu (⊥ c)", "relative_intensity": 57, "raman_active": false, "kinetic_energy": "O 44%, Te 43%"}, {"frequency_cm-1": 379, "symmetry": "Ag", "relative_intensity": null, "raman_active": true, "kinetic_energy": "O 100%"}, {"frequency_cm-1": 417, "symmetry": "Eg", "relative_intensity": null, "raman_active": true, "kinetic_energy": "O 99%"}, {"frequency_cm-1": 600, "symmetry": "Eg", "relative_intensity": null, "raman_active": true, "kinetic_energy": "O 100%", "motion": "stretches Te–O"}, {"frequency_cm-1": 625, "symmetry": "Au (∥ c)", "relative_intensity": 57, "raman_active": false, "kinetic_energy": "O 94%", "motion": "stretches Te–O"}, {"frequency_cm-1": 643, "symmetry": "Eu (⊥ c)", "relative_intensity": 100, "raman_active": false, "kinetic_energy": "O 95%", "motion": "stretches Te–O"}, {"frequency_cm-1": 820, "symmetry": "Ag", "relative_intensity": null, "raman_active": true, "kinetic_energy": "O 100%", "motion": "stretches Te–O"}]}, "ground_state": {"method": "r²SCAN", "program": "dft", "energy_above_hull_meV_per_atom": 2, "magnetic_order": "none"}, "notes_on_the_results": {"notes": ["The Born charges, as means over directions and each element's atoms, are 1.35 for Ag, 6.27 for Zr, 6.33 for Te and −2.55 for O. A line's dipole needn't follow from the mean Born charges, since their principal values run from −4.10 to −1.73 for O."]}, "run_times": {"this_property": ["r²SCAN DFPT Γ-point phonons, permittivity and Born charges with their ground state (10 atoms, 5×5×5 k-mesh, further k-points of its own for the field's response): 17 s on 16 vCPUs (AMD EPYC)."]}}